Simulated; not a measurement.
{"formula": "ScCuSi", "space_group": "P-62m", "property": "electric field gradients and quadrupole couplings", "method": {"name": "r²SCAN", "program": "dft", "known_error": "In our tests on 74 crystals, 83 quadrupole couplings of various elements lay typically 10% from the measured ones, and within 25% four times in five, though small ones can be far off."}, "notes": ["The gradients are for atoms at rest. Vzz is the tensor's principal value of largest size. A coupling is the size of eQVzz/h, for the isotope's tabulated quadrupole moment Q (Stone, IAEA, INDC(NDS)-0833, 2021). A site's number counts its element's sites in the structure's order."], "caution": "Some of these results are doubtful; see the notes after them.", "structure": {"cell": {"a": 6.381, "c": 3.935}, "sites": [["Sc", "3f", 0.431, 0, 0], ["Cu", "3g", 0.758, 0, 0.5], ["Si", "1a", 0, 0, 0], ["Si", "2d", "1/3", "2/3", 0.5]], "relaxed_in": "r²SCAN", "starting_structure": "a calculated one from the Materials Project"}, "values": {"sites": {"Sc": {"Vzz_1e21_V_per_m2": 1.96, "asymmetry": 0.89, "isotope": "45Sc", "quadrupole_coupling_size_MHz": 10.4, "highest_NQR_line_MHz": 2.05}, "Cu": {"Vzz_1e21_V_per_m2": -0.43, "asymmetry": 0.16, "Vzz_axis": "at right angles to c", "isotope": "63Cu", "quadrupole_coupling_size_MHz": 2.28, "highest_NQR_line_MHz": 1.14}, "Si1": {"Vzz_1e21_V_per_m2": 0.3, "asymmetry": 0.0}, "Si2": {"Vzz_1e21_V_per_m2": -2.46, "asymmetry": 0.0}}}, "ground_state": {"method": "r²SCAN", "program": "dft", "energy_above_hull_meV_per_atom": 0, "magnetic_order": "none"}, "notes_on_the_results": {"notes": ["By Löwdin's projections, Cu's d orbitals hold 9.69 electrons, and dxy + dx²−y² − (dxz + dyz)/2 − dz² is −0.01, with z along the axis of Vzz. These counts move charge from anions to cations, so they compare only between sites with like neighbours, and to about 0.03 electron. A positive imbalance makes Vzz more positive, but uneven p orbitals, which aren't counted, often outweigh it.", "At Sc, Si1 and Si2, a coarser mesh of k-points may change the gradient by up to a quarter, or by 0.04 × 10²¹ V/m² where it is small.", "Where the asymmetry is near 1, Vzz's sign and axis say little."]}, "run_times": {"this_property": ["r²SCAN single point with electric field gradients (9 atoms, 3,549 k-points): 30 s on 16 vCPUs (AMD EPYC).", "r²SCAN single point with electric field gradients (9 atoms, 1,600 k-points): 27 s on 4 vCPUs (AMD EPYC).", "r²SCAN single point (9 atoms, 832 k-points): 35 s on 4 vCPUs (Intel Xeon).", "Together these used 12 vCPU-minutes."]}}